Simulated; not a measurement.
{"formula": "SrAgGa", "space_group": "P6_3/mmc", "property": "optical response and colour of a metal", "method": {"name": "r²SCAN", "program": "dft", "known_error": "In our tests on 21 metals, its reflectance near 633 nm missed the measured one by 4 percentage points in the median, but by 19 to 28 in copper, TiN and AuAl₂, and in an earlier test by 38 in VN."}, "notes": ["The spectrum is that of independent particles, without local fields or spin–orbit coupling. The free electrons' damping isn't calculated, but taken as 0.1 eV. The transitions between bands are smeared by 0.1 eV, and their lifetimes, which would smooth peaks and dips, are left out.", "A reflectance is a flat surface's at normal incidence, and the colour is that of its mirror reflection in daylight. They and ε are means over polarisations. The film is free-standing and has that mean ε, and the sunlight is AM1.5G. The sphere is far smaller than the wavelength, and a value for a range is a mean over photon energy.", "r²SCAN puts the filled d bands of Ag too high, so any transitions from them begin too low, in a true metal by some tenths of an eV.", "The lowest plasmon is taken as the first energy at which ε₁ rises through zero with an ε₂ under 2, or under 5 if that zero is sharp. The strongest peak of energy loss can lie far higher."], "values": {"unscreened_plasma_energy_of_free_electrons_eV": 5.4, "least_unscreened_plasma_energy_over_polarisations_eV": 5.0, "polarisation_of_plasmon_and_onset": "across c", "lowest_plasmon_eV": 3.29, "interband_onset_eV": null, "width_of_clear_window_above_plasmon_eV": 0.06, "reflectance_percent": {"450 nm": 63, "550 nm": 64, "633 nm": 67, "650 nm": 67}, "permittivity_at_633_nm": {"ε1": -11, "ε2": 7.8}, "interband_ε2": {"0.5 eV": 40, "0.75 eV": 22, "1 eV": 18, "1.25 eV": 19, "1.5 eV": 16, "2 eV": 6.9, "3 eV": 3.1, "5 eV": 4.4}, "plasmonic_quality_−ε1/ε2_at_633_nm": 1.4, "colour_CIELAB": {"L*": 84, "a*": 2, "b*": 2, "C*": 2}, "sunlight_absorbed_by_an_opaque_piece_percent": 30, "daylight_through_a_10_nm_film_percent": 51, "width_of_hyperbolic_range_eV": 0.0, "absorption_of_a_small_sphere_in_water_um2_per_um3": {"400 to 700 nm": 51, "700 to 1350 nm": 7.4}, "mean_interband_ε2_from_800_to_2500_nm": 21}, "structure": {"cell": {"a": 4.622, "c": 8.393}, "sites": [["Sr", "2a", 0, 0, 0], ["Ag", "2c", "1/3", "2/3", 0.25], ["Ga", "2d", "1/3", "2/3", 0.75]], "relaxed_in": "r²SCAN", "starting_structure": "a calculated one from the Alexandria database"}, "ground_state": {"method": "r²SCAN", "program": "dft", "energy_above_hull_meV_per_atom": 85, "magnetic_order": "none"}, "notes_on_the_results": {"notes": ["The free electrons' plasma energy is 5.40 eV (5.6 across c and 5.0 along c). The plasmon is given for light polarised across c, where the crystal conducts best. With the transitions between bands, the lowest plasmon lies at 3.29 eV, where that polarisation's ε₁ rises through zero and ε₂, with the free electrons' part, is 1.0. By axis, the lowest plasmons are: 3.29 eV across c and none under 8 eV (a zero at 2.27 eV is too damped) along c.", "Up to 8 eV, the mean ε₂ of the transitions between bands has a local peak of 5.2 at 4.5 eV. For light polarised across c, the ε₂ of the transitions between bands is already over 1 at 0.3 eV, the lowest energy that is looked at, so no onset is given. It stays under 1 from the plasmon up to 3.35 eV, which is a clear window of 0.06 eV, less than the transitions are smeared by.", "At 633 nm, by axis, ε is −16 + 9.1i across c and −2.1 + 5.2i along c. Depending on the polarisation, it reflects 79% across c and 43% along c, a contrast of 37 points by the unrounded values.", "Between 0.5 and 5 eV, a small sphere of it in water absorbs with its most prominent peak at 2.95 eV, where its cross-section for each volume is 153 μm² per μm³ and ε is −3.3 + 1.5i for the polarisation that absorbs most. The sphere's plasmon needs ε₁ near −3.5 and a small ε₂.", "From 4.20 eV to 5.67 eV, ε₁ is negative for one polarisation and positive for another, and that is the widest of several such stretches. But to count as hyperbolic it has to be larger in size than ε₂ in both, and no such range is 0.05 eV wide. Within that stretch it comes nearest at 5.41 eV, where ε is −1.2 + 4.9i across c and 0.96 + 3.9i along c.", "The remaining notes are on the crystal's structure and ground state.", "Another structure of this formula, one from Alexandria in space group C2/m, lies 42 meV per atom below the crystal."]}, "run_times": {"this_property": ["r²SCAN single point with independent-particle optics (6 atoms, 600 k-points, 98 bands, k·p interpolation between the k-points): 66 s on 4 vCPUs (Intel Xeon)."]}}